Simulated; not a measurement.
{"formula": "Al2SbAs", "space_group": "P-4m2", "property": "a dopant's or impurity's charge states, levels and formation energy", "of": {"defect": "S on Sb's site"}, "series": ["Guests on Sb's site in Al2SbAs (P-4m2)", "S on Sb's site in different crystals"], "results": {"r²SCAN+rVV10": {"method": {"name": "r²SCAN+rVV10 supercell at one k-point, searched from several starting structures in PBEsol, corrected for its size, and set against HSE06's band edges, with the energies of the states that are stable or nearly so from a larger supercell of 96 atoms at four k-points", "program": "VASP 6.6.1 for the supercells and the alignment of the band edges, and our DFT code for the host's permittivities, gap in HSE06 and competing phases, with our own scripts for the search, the relaxations and the size correction", "known_error": "As it's run here, 16 levels of single donors were 0.12 eV from measured ones on average, or 39% of their mean depth. It gave no value for 4 more, which may be the harder ones. The tests of the method as it's run here weren't blind: the calculation, and our rules for which values count, were refined after results on those cases had been seen, though nothing was fitted to them. With earlier builds and no larger supercell, a blind test missed our pass mark on 20 donors, whose depths were 0.15 eV from measured ones on average (75% of the mean depth). Formation energies were checked only for 8 interstitial 3d metals in Si, and were 0.43 eV (16%) from measured ones on average, and mostly too low.", "formation_energies": "They are VASP's, all lowered by 0.01 eV, which is our DFT code's difference from it on single points at a charge of +1, each with its own elements. That is because VASP's PAW files here are lighter."}, "values": {"host_band_gap_in_HSE06_eV": 1.33, "stable_charges": [1, 0], "transition_levels": [{"charges": "+1/0", "rests_on": "a hydrogen-like model with r²SCAN's band mass", "above_valence_band_eV": 1.31, "below_conduction_band_eV": 0.02, "kind": "shallow donor"}], "formation_energy_with_fermi_level_at_valence_band_top_eV": {"+1": -0.25, "0": 1.06, "-1": 2.56}, "formation_energy_with_fermi_level_in_mid_gap_eV": 0.42, "growth_for_these_energies": {"favours_the_defect": "most", "chemical_potentials_from_elements_at_0_K_eV": {"S": -2.1, "Sb": -0.48}, "in_equilibrium_with": ["the phases into which the crystal would decompose, in its place", "elemental Al", "solid AlSb from the Materials Project", "solid Al₂S₃ from the Materials Project"]}}, "bader_charges": {"method": "Bader's partition of r²SCAN+rVV10's density in our DFT code, on VASP's structures and spins, in units of e. They are usually much smaller than formal charges.", "by_the_cell's_charge": {"+1": {"guest": -1.66, "atom_that_it_replaces": -1.91, "nearest_neighbours": [{"element": "Al", "count": 4, "mean_charge": 2.03, "in_the_perfect_crystal": 1.99}]}}}, "second_code": {"method": "Our DFT code repeated the stable states in r²SCAN+rVV10 as single points on VASP's structures and spins, with its own PAW files and its own energies of the elements. It then searched each for a lower electronic state, with the spin free and the atoms held. The structures, the band edges, any change in a larger supercell and any hydrogen-like estimate are taken from the first calculation, so those aren't checked.", "formation_energy_from_the_elements_in_mid_gap": {"VASP_eV": -1.2, "dft_eV": -1.2, "difference_as_percent": -0.8}, "search_by_charge": {"+1": "It found no state more than 0.05 eV lower."}}}, "HSE06": {"method": {"name": "HSE06 supercell at one k-point, with the atoms relaxed from where r²SCAN+rVV10 left them after a search in PBEsol, and corrected for its size, with r²SCAN+rVV10's changes of energy in a larger supercell of 96 atoms at four k-points", "program": "Our DFT code, after the semilocal runs in VASP 6.6.1, with our own scripts for the search, the relaxations and the size correction", "known_error": "As it's run here, 19 levels of single donors were 0.10 eV from measured ones on average, or 32% of their mean depth. It gave no value for 1 more, which may be the harder ones. The tests of the method as it's run here weren't blind: the calculation, and our rules for which values count, were refined after results on those cases had been seen, though nothing was fitted to them. With an earlier build of VASP, no larger supercell and the atoms held, a blind test missed our pass mark on 20 donors, whose depths were 0.13 eV from measured ones on average (59% of the mean depth)."}, "values": {"host_band_gap_eV": 1.34, "stable_charges": [1, 0], "transition_levels": [{"charges": "+1/0", "rests_on": "a hydrogen-like model with r²SCAN's band mass", "above_valence_band_eV": 1.32, "below_conduction_band_eV": 0.02, "kind": "shallow donor"}]}}, "DD-RSH-CAM": {"method": {"name": "DD-RSH-CAM supercell at one k-point, with the atoms relaxed from where r²SCAN+rVV10 left them after a search in PBEsol, and corrected for its size, with r²SCAN+rVV10's changes of energy in a larger supercell of 96 atoms at four k-points", "program": "Our DFT code, after the semilocal runs in VASP 6.6.1, with our own scripts for the search, the relaxations and the size correction", "known_error": "As it's run here, 20 levels of single donors were 0.15 eV from measured ones on average, or 50% of their mean depth, and mostly too deep. The tests of the method as it's run here weren't blind: the calculation, and our rules for which values count, were refined after results on those cases had been seen, though nothing was fitted to them. With an earlier build of VASP, no larger supercell and the atoms held, a blind test missed our pass mark on 17 donors, whose depths were 0.19 eV from measured ones on average (79% of the mean depth)."}, "values": {"host_band_gap_eV": 1.42, "stable_charges": [1, 0], "transition_levels": [{"charges": "+1/0", "rests_on": "a hydrogen-like model with r²SCAN's band mass", "above_valence_band_eV": 1.4, "below_conduction_band_eV": 0.02, "kind": "shallow donor"}]}}}, "agreement": "The functionals r²SCAN+rVV10, HSE06 and DD-RSH-CAM agree that this defect can turn positive (a donor level), and that it is stable at a charge of +1 and 0. A level counts here however deep it is, and needn't dope the crystal. The one level that can be compared is (+1/0): r²SCAN+rVV10, HSE06 and DD-RSH-CAM make it shallow by the same hydrogen-like model, and differ by 1% of the gap. These results aren't independent: the hybrids start from r²SCAN+rVV10's structures and spins, or from each other's, and try no other charge, and r²SCAN+rVV10 takes HSE06's band edges.", "formation_energy_from_the_elements_in_mid_gap": {"about": "The guest comes from its element at 0 K, and any atom that it replaces returns to its own, so no compound limits their chemical potentials. The Fermi level is in the middle of HSE06's gap, and each method has its own lowest charge there. The elements have r²SCAN's structures and magnetic orders in each method, but for weak moments and moves worth under 0.05 eV, and any change that r²SCAN found in a larger supercell is added in each. Unless it's noted otherwise, the r²SCAN and rev-vdW-DF2 values are VASP's, shifted by our DFT code's difference from it on single points in r²SCAN. The HSE06 value comes from the same code and supercells as its levels, with no dispersion forces. The rev-vdW-DF2 value comes from single points in VASP on r²SCAN's structures and spins, at each charge within 0.5 eV of the lowest in r²SCAN. HSE06's and rev-vdW-DF2's formation energies haven't been checked against measurements.", "r²SCAN+rVV10": {"program": "VASP, shifted towards our DFT code", "charge": 1, "energy_eV": -1.2}, "HSE06": {"program": "our DFT code", "charge": 1, "energy_eV": -1.06, "by_charge_with_fermi_level_at_valence_band_top_eV": {"+1": -1.73}}, "rev-vdW-DF2": {"program": "VASP, shifted towards our DFT code", "charge": 1, "energy_eV": -1.38}, "agreement": {"on_the_sign": "they agree", "spread_eV": 0.32, "spread_as_percent_of_the_mean_size": 26}}, "explaining_quantities": {"about": "These are for the first supercell, and the charges that came out stable, except those whose energy is only an estimate. Each functional relaxes from the last one's structure, and stops once it's predicted to gain under 8 meV more (16 in r²SCAN, after its first step), so distances may be a few hundredths of an Å off its own minimum, or still the last one's. One k-point can split bonds that should be equal, by as much as 6% for a soft centre in a narrow gap, and so a splitting of that size doesn't show a real distortion. A guest's move off its site may be false too. Orbitals are Kohn–Sham ones at the supercell's one k-point, which misses the band edges, and count from that functional's own valence-band top with no correction for the cell's charge, so they aren't transition levels. The nearest atoms needn't all be bonded.", "host_band_edges_on_r²SCAN+rVV10's_structure_with_the_mean_potentials_aligned": {"r²SCAN+rVV10": {"valence_band_top_eV": 0.0, "conduction_band_bottom_eV": 1.02}, "HSE06": {"valence_band_top_eV": -0.25, "conduction_band_bottom_eV": 1.08}}, "host_static_permittivity_in_r²SCAN_principal_values": [11.1, 11.1, 11.2], "r²SCAN+rVV10": {"moments_and_shares": "within VASP's atomic spheres", "nearest_atoms_of_the_replaced_atom_Å": {"Al": [2.63, 2.63, 2.63, 2.63]}, "by_charge": {"+1": {"no_atom_moved_in_this_functional": true, "nearest_atoms_Å": {"Al": [2.48, 2.49, 2.49, 2.49]}, "guest_off_its_site_Å": 0.01, "largest_move_of_a_host_atom_Å": 0.15, "the_cell's_moment_μB": 0, "highest_filled_orbital": {"eV": -0.33, "percent_on_the_guest": 0}, "lowest_empty_orbital": {"eV": 1.44, "percent_on_the_guest": 0}}}}, "HSE06": {"moments_and_shares": "Hirshfeld's and Voronoi's, in our DFT code", "nearest_atoms_of_the_replaced_atom_Å": {"Al": [2.62, 2.62, 2.63, 2.63]}, "by_charge": {"+1": {"nearest_atoms_Å": {"Al": [2.49, 2.49, 2.5, 2.5]}, "guest_off_its_site_Å": 0.01, "largest_move_of_a_host_atom_Å": 0.14, "the_cell's_moment_μB": 0, "highest_filled_orbital": {"eV": -0.38, "percent_on_the_guest": 0}, "lowest_empty_orbital": {"eV": 1.8, "percent_on_the_guest": 2}}}}, "DD-RSH-CAM": {"moments_and_shares": "Hirshfeld's and Voronoi's, in our DFT code", "nearest_atoms_of_the_replaced_atom_Å": {"Al": [2.62, 2.62, 2.63, 2.63]}, "by_charge": {"+1": {"no_atom_moved_in_this_functional": true, "nearest_atoms_Å": {"Al": [2.48, 2.48, 2.49, 2.49]}, "guest_off_its_site_Å": 0.01, "largest_move_of_a_host_atom_Å": 0.15, "the_cell's_moment_μB": 0, "highest_filled_orbital": {"eV": -0.38, "percent_on_the_guest": 0}, "lowest_empty_orbital": {"eV": 1.87, "percent_on_the_guest": 2}}}}}, "structure": {"host": {"relaxed_in": "r²SCAN+rVV10", "relaxed_by": "our DFT code", "cell": {"a": 4.179, "c": 5.918}, "sites": [["Al", "2g", 0, 0.5, 0.2691], ["Sb", "1a", 0, 0, 0], ["As", "1c", 0.5, 0.5, 0.5]], "starting_structure": "an ordered model of a disordered alloy, made by putting other elements into a structure from the Materials Project or the Crystallography Open Database and relaxing it with the learned potential PET-OMat"}, "defect_in_r²SCAN+rVV10": {"supercell_vectors_Å": [[-4.179, -8.358, -5.918], [4.179, -8.358, 5.918], [-8.358, 4.179, 5.918]], "the_16_nearest_atoms_from_the_guest_by_charge_Å": {"+1": [["Al", -1.98, 0.0, -1.49], ["Al", 1.98, 0.0, -1.51], ["Al", -0.01, -1.99, 1.49], ["Al", -0.01, 1.99, 1.5], ["As", 2.06, 2.03, 2.91], ["As", -2.03, 2.07, -2.9], ["As", 2.04, -2.06, -2.9], ["As", 2.05, 2.06, -2.9], ["As", -2.04, -2.07, -2.91], ["As", 2.06, -2.05, 2.91], ["As", -2.06, -2.05, 2.91], ["As", -2.07, 2.04, 2.92], ["Sb", -4.12, 0.02, 0.05], ["Sb", 4.14, -0.02, 0.0], ["Sb", 0.02, 4.16, -0.01], ["Sb", -0.02, -4.16, -0.01]]}}}, "notes": {"on all the methods": ["Charges from +1 to −1 were calculated, in a supercell of 48 atoms whose images lie 11.1 Å apart. There, at one mean-value k-point, away from Γ, VASP relaxed 28 defect structures with PBEsol, and then, with r²SCAN+rVV10, the best at each charge that the defect held. A relaxation stops, often at its first step in the second functional, once it is predicted to gain under 4 meV more in the first or 8 meV in the second (16 after its first step), and that gain is counted. One that runs out of steps may have up to 50 meV left. The size correction (after Kumagai and Oba) uses a static permittivity of 11.1 to 11.2 by axis. Of the structures in PBEsol, 16 began from random distortions, at charges of +1 and −1, and seven of these came to no usable end. Where PBEsol left other forms near the best there, the lowest few were relaxed in r²SCAN+rVV10 too. Last, two in PBEsol began from the best structure of a nearby charge. That stage found no clearly lower state that is counted.", "At a charge of −1 the extra electrons spread widely from each of the search's usual starting structures that settled in PBEsol, whose conduction band lies too low. So three distorted starting structures were relaxed again at a k-point where that band lies 0.42 eV higher. The lowest structure that kept those electrons localised was relaxed in r²SCAN+rVV10 at the usual k-point, and kept them there too.", "Only the nearest neighbours are listed, so longer bonds may be left out.", "Every value leaves out spin–orbit coupling, which in r²SCAN+rVV10 narrows the host's gap by 0.17 eV (17%).", "The host was relaxed with its symmetry kept. On a coarser k-mesh that both codes took, VASP's gap with the supercell's PAW files differs from our DFT code's in HSE06 by +0.025 eV (+1.9%), and in DD-RSH-CAM by +0.101 eV (+7.2%). The conduction-band bottom is set by our DFT code's gap, so depths below it from VASP's cells would change by as much against VASP's own.", "DD-RSH-CAM's share of exact exchange comes from the electronic permittivity in r²SCAN, and wasn't made self-consistent. Fitted to the screening in the random-phase approximation on r²SCAN's bands, its inverse range is 1.17 Å⁻¹.", "The search can still miss a lower structure. In 91 settled defects of a random sample, twelve further random starting structures at each charge that they held lowered the least energy at some Fermi level by over 0.1 eV in 11, in r²SCAN's first supercell. The median of those falls was 0.4 eV (17% of the gap), and the largest 1.9 eV. Counting unstable charges too, 27 of 424 states fell by over 0.1 eV. This record's values include no such further random structures.", "To scale any error here, 0.1 eV is 7.5% of this crystal's gap in HSE06. The tests and other runs of ours that the methods' notes cite mostly used earlier builds of the programs."], "on r²SCAN+rVV10": ["Aligned by the mean electrostatic potential, HSE06's valence-band top lies 0.25 eV below r²SCAN+rVV10's, and its conduction-band bottom 0.06 eV above r²SCAN+rVV10's, whose gap is 1.02 eV with the supercell's settings. Unless it is said below, a deep level stays put while those edges move, so its depth changes by that edge's shift.", "With r²SCAN+rVV10, VASP also relaxed the states that are stable or nearly so in a larger supercell, of 96 atoms whose images lie 14.5 Å apart, and corrected them likewise. That changed their energies by 0.00 eV at +1 and −0.01 eV at −1. In that cell they and the perfect crystal were last relaxed with four k-points in place of one, which by itself changed their energies by up to 0.05 eV. The results include those changes, while the structures are the first cell's. Any other charge takes the change of the nearest one that was repeated. Counting from the valence-band top, the first cell alone gave (+1/0) shallow, about 0.024 eV from the conduction-band bottom by a hydrogen-like model.", "The level (+1/0) is shallow: no deeper state of its electron was found by a search that began in PBEsol, and a hydrogen-like model with a calculated band mass of 0.22 free-electron masses binds it by roughly 0.024 eV. No negative state was found to be stable in the gap (though the crossing (+1/−1) lies only 0.07 eV inside the conduction band).", "At a charge of +1, it has 4 Al at 2.49 Å, where Sb had 4 Al at 2.63 Å.", "At a charge of −1 it or the atoms near it can rearrange, but the best such structure that was found misses being stable by 0.17 eV where it comes nearest: it has 4 Al at 2.28 to 2.81 Å, where Sb had 4 Al at 2.63 Å, and lies 0.6 Å off the site, and 2 Al atoms have moved 0.7 to 0.8 Å off their sites.", "These energies put the crystal 37 meV per atom above its competing phases of other formulas, so it is taken as level with them, which narrows the chemical potentials' range or fixes them.", "With the Fermi level less than 0.25 eV above the valence-band top its energy is below zero, so it would form until it had pushed the Fermi level back.", "The chemical potentials rest on energies at 0 K in r²SCAN+rVV10, by our DFT code, of the elements, the host and any competing phases, each relaxed within its symmetry and searched for lower magnetic states in small cells. Those phases were picked from lists of known and predicted crystals by earlier calculations and learned potentials' estimates, so one may have been missed. Unmeasured cells that seem to be only the host with a little of the guest weren't counted."], "on HSE06": ["Our DFT code then relaxed the perfect cell and three of the defect's structures in HSE06, on the same lattice but without dispersion forces. The perfect cell's atoms moved by up to 0.01 Å, which gained 0.01 eV, and the defect's structures were given the same moves beforehand. The valence-band top and the gap of 1.34 eV are HSE06's by our DFT code for the crystal's own cell, whose atoms were relaxed likewise, but on a k-mesh and with its symmetry kept. That widened the gap by 0.01 eV.", "At each structure's end our DFT code searched for a lower electronic state, with the net spin free. The atoms were held in that search, so it can miss a state that is lower only once they have moved. For the states that count it found none more than 0.03 eV lower.", "With r²SCAN+rVV10, VASP also relaxed the states that are stable or nearly so in a larger supercell, of 96 atoms whose images lie 14.5 Å apart, and corrected them likewise. That changed their energies by 0.00 eV at +1 and −0.01 eV at −1. In that cell they and the perfect crystal were last relaxed with four k-points in place of one, which by itself changed their energies by up to 0.05 eV. HSE06 wasn't run in that cell, and its energies at those charges are given the same changes. Any other charge takes the change of the nearest one that was repeated.", "As the Fermi level rises through the gap, the defect's charge goes from +1 to 0. (+1/0) is shallow: no deeper state of its electron was found, and a hydrogen-like model with a calculated band mass of 0.22 free-electron masses binds it by roughly 0.024 eV. No negative state was found to be stable in the gap (though the crossing (+1/−1) lies only 0.05 eV inside the conduction band).", "Counting from the valence-band top, the study from r²SCAN+rVV10's energies, in HSE06's gap of 1.33 eV on r²SCAN's structure, has (+1/0) shallow, about 0.024 eV from the conduction-band bottom by a hydrogen-like model.", "At a charge of +1, it has 4 Al at 2.49 Å, where Sb had 4 Al at 2.62 Å.", "At a charge of −1 it can rearrange, but the best such structure that was found misses being stable by 0.13 eV where it comes nearest: it has 4 Al at 2.28 to 2.81 Å, where Sb had 4 Al at 2.62 Å, and lies 0.6 Å off the site, and 2 Al atoms have moved 0.7 to 0.8 Å off their sites.", "In HSE06 some of the charge is in a band at a charge of 0, so that state is left out.", "The defect's own relaxation in HSE06 gained 0.00 eV at +1 and 0.03 eV at −1.", "These further numbers aren't settled. A state at a charge of 0 isn't counted, since some of the charge is in a band. If it is counted, then by HSE06's own states, at +1, 0 and −1, (+1/0) lies 0.21 eV inside the conduction band. The energy of so spread an electron depends on the cell. At its one k-point, the perfect crystal's lowest empty level lies 0.49 eV above the conduction-band bottom, and the electron gains up to 0.11 eV by exchange with itself.", "A shallow level's depth isn't the hybrid's own, since the model takes the mass and permittivity that the study in r²SCAN used."], "on DD-RSH-CAM": ["Our DFT code then relaxed the perfect cell and three of the defect's structures in DD-RSH-CAM, on the same lattice but without dispersion forces. The perfect cell's atoms moved by up to 0.01 Å, which gained 0.00 eV, and the defect's structures were given the same moves beforehand. The valence-band top and the gap of 1.42 eV are DD-RSH-CAM's by our DFT code for the crystal's own cell, whose atoms were relaxed likewise, but on a k-mesh and with its symmetry kept. That widened the gap by 0.01 eV. DD-RSH-CAM's share of exact exchange falls from 100% at short range to 11% at long range, which is the inverse of the crystal's electronic permittivity, and is half way between at 0.4 Å.", "At each structure's end our DFT code searched for a lower electronic state, with the net spin free. The atoms were held in that search, so it can miss a state that is lower only once they have moved. For the states that count it found none more than 0.03 eV lower.", "With r²SCAN+rVV10, VASP also relaxed the states that are stable or nearly so in a larger supercell, of 96 atoms whose images lie 14.5 Å apart, and corrected them likewise. That changed their energies by 0.00 eV at +1 and −0.01 eV at −1. In that cell they and the perfect crystal were last relaxed with four k-points in place of one, which by itself changed their energies by up to 0.05 eV. DD-RSH-CAM wasn't run in that cell, and its energies at those charges are given the same changes. Any other charge takes the change of the nearest one that was repeated.", "As the Fermi level rises through the gap, the defect's charge goes from +1 to 0. (+1/0) is shallow: no deeper state of its electron was found, and a hydrogen-like model with a calculated band mass of 0.22 free-electron masses binds it by roughly 0.024 eV. No negative state was found to be stable in the gap (though −1 misses by only 0.01 eV).", "Counting from the valence-band top, the study from r²SCAN+rVV10's energies, in HSE06's gap of 1.3 eV, has (+1/0) shallow, about 0.024 eV from the conduction-band bottom by a hydrogen-like model.", "At a charge of +1, it has 4 Al at 2.48 Å, where Sb had 4 Al at 2.62 Å.", "At a charge of −1 it can rearrange, but the best such structure that was found misses being stable by 0.01 eV where it comes nearest: it has 4 Al at 2.27 to 2.79 Å, where Sb had 4 Al at 2.62 Å, and lies 0.6 Å off the site, and 2 Al atoms have moved 0.7 to 0.8 Å off their sites.", "In DD-RSH-CAM some of the charge is in a band at a charge of 0, so that state is left out.", "The defect's own relaxation in DD-RSH-CAM gained 0.00 eV at +1 and 0.02 eV at −1.", "These further numbers aren't settled. A state at a charge of 0 isn't counted, since some of the charge is in a band. If it is counted, then by DD-RSH-CAM's own states, at +1, 0 and −1, (+1/0) lies 0.12 eV inside the conduction band. The energy of so spread an electron depends on the cell. At its one k-point, the perfect crystal's lowest empty level lies 0.47 eV above the conduction-band bottom, and the electron gains up to 0.18 eV by exchange with itself.", "A shallow level's depth isn't the hybrid's own, since the model takes the mass and permittivity that the study in r²SCAN used."]}, "run_times": ["HSE06 single point, with a search for lower states, in our DFT code (48 atoms): 80 s on 8 vCPUs (AMD EPYC).", "HSE06 relaxation, with a search for lower states, in our DFT code, 4 runs (48 atoms): 55 to 159 s each on 8 vCPUs (AMD EPYC, Intel Xeon).", "HSE06 band edges of the host in our DFT code (4 atoms): 5 s on 16 vCPUs (AMD EPYC).", "HSE06 relaxation of the host's own cell in our DFT code (4 atoms): 9 s on 8 vCPUs (AMD EPYC).", "HSE06 band edges of the host in our DFT code (4 atoms): 7 s on 8 vCPUs (AMD EPYC).", "DD-RSH-CAM single point, with a search for lower states, in our DFT code (48 atoms): 116 s on 8 vCPUs (AMD EPYC).", "DD-RSH-CAM relaxation, with a search for lower states, in our DFT code, 4 runs (48 atoms): 111 to 195 s each on 8 vCPUs (AMD EPYC).", "DD-RSH-CAM band edges of the host in our DFT code (4 atoms): 6 s on 16 vCPUs (AMD EPYC).", "DD-RSH-CAM relaxation of the host's own cell in our DFT code (4 atoms): 16 s on 8 vCPUs (Intel Xeon).", "DD-RSH-CAM band edges of the host in our DFT code (4 atoms): 11 s on 8 vCPUs (AMD EPYC).", "HSE06 single point of a reference in our DFT code, 2 runs (2 to 32 atoms): 18 to 44 s each on 8 vCPUs (AMD EPYC).", "r²SCAN+rVV10 single point, with a search for lower states, in our DFT code, 2 runs (48 atoms): 30 to 116 s each on 8 vCPUs (AMD EPYC, Intel Xeon).", "r²SCAN+rVV10 single point of a reference in our DFT code, 2 runs (2 to 32 atoms): 6 to 18 s each on 8 vCPUs (AMD EPYC, Intel Xeon)."]}